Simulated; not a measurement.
{"material": "Ti on GaP(001)", "family": "semiconductors under one contact", "design": {"semiconductor": "GaP", "face": "(001)", "contact": "Ti"}, "name": "Ti on GaP(001)", "semiconductor": "GaP", "semiconductor_face": "(001)", "contact": "Ti", "contact_structure": "hcp", "contact_space_group": "P6_3/mmc", "spin": "none, so any magnetic order is left out", "terminating_element": null, "segregated_element": null, "method": "Periodic cells of alternating semiconductor and contact, each with two interfaces and its own orientation of the contact, which takes the strain. The learned potential PET-MAD chose each cell's endings and arrangement. Our DFT code then relaxed all but the semiconductor's middle in r²SCAN (PAW, 480 eV). A barrier joins r²SCAN's Fermi level to the bulk's HSE06 band edges through the electrostatic potential in that middle, with spin–orbit coupling in the valence edge. It and the interface energy are means of the cell's two interfaces. The interface energy is against the bulk semiconductor and the strained contact, whose strain energy is the learned potential's, at the chemical potentials given, and against the pure element for any added atoms. A relaxation has settled once its forces are under 0.12 eV/Å and the next step promises under 0.03 eV, or once they are under 0.35 eV/Å and two steps have gained under 0.03 eV.", "check_against_measurements": {"summary": "The calculated electron barriers were compared with 84 published values, for cleanly laid metals and a few silicides on 16 semiconductors, and their difference between two semiconductors under one contact was 0.42 eV off (root mean square), or 0.38 eV without two partly finished cases. Diamond, SiC, GaN and ZnO were then set aside, as their barriers had been 0.6 to 1.2 eV off in separate checks of changing the contact, and on the other eleven it was 0.30 eV off, against 0.58 eV for predicting none, with barriers that were 0.16 eV too low on average, and nearly 0.4 eV on ZnS, ZnTe and CdTe. The difference between two contacts on one III–V crystal was worse than predicting none, and so was that between two nitrides or other such compounds on Si or Ge. On Ge, counting a later comparison, six of the seven contacts that were calculated under 0.35 eV measure 0.49 to 0.60. The ordered alloys, InAs, GaSb, AlSb, AlP, BP, BAs, BeTe, CdSe, the polar faces of CdS, compound contacts on any of these but Si and Ge, hole barriers, interface energies and the effect of changing the face are unchecked.", "properties": {"electron barrier": {"bar": "missed, with an error in a change of 0.42 eV, against a bar of 0.40 and 1.50 for predicting no change, once two partly finished cases are counted", "least_change_taken_as_resolved": "0.45 eV"}}, "failed": {"a barrier's change between two contacts on one III–V crystal": "an error in a change of 0.22 eV, against a bar of 0.40 and 0.17 for predicting no change", "a barrier's change between two nitrides or other such compounds on Si or Ge": "an error in a change of 0.36 eV, against a bar of 0.40 and 0.26 for predicting no change"}}, "notes": ["every interface is clean and at 0 K; the search lets the outer 3 to 4 Å of each crystal mix, which for a reactive metal can take up most or all of the contact, as that may be only 11 Å thick", "the search is short and can miss the lowest arrangement, and the barriers have no image lowering or band bending", "the k-mesh is shifted to leave out the zone's centre, so states at a band's very edge aren't sampled; a negative barrier means that the Fermi level lies in the band, and its size is rough", "VASP supplied the band edges' small steps from the k-mesh to the true extrema, and the spin–orbit shift"], "caution": "Some of these results are doubtful; see the notes after them.", "electron_barrier_eV": 1.06, "hole_barrier_eV": 1.18, "hse06_band_gap_eV": 2.23, "interface_energy_J_per_m2": -1.7, "values_are": "means over the cells", "cells_without_a_result": 0, "barrier_standard_error_eV": 0.08, "barrier_standard_error_is": "from the 0.14 eV by which such a contact's cells usually scatter", "chemical_potentials_against_the_elements_eV": {"Ga": -0.53, "P": -0.53, "Ti": 0.0}, "cells": [{"contact_face": "(0001)", "contact_strains_percent": [5.1, 1.1], "area_angstrom2": 118.8, "formula": "Ga72P83Ti88", "electron_barrier_eV": 1.02, "hole_barrier_eV": 1.22, "interface_energy_J_per_m2": -1.87, "rough_electron_barriers_at_the_semiconductors_upper_and_lower_faces_from_the_field_in_its_middle_eV": [0.89, 1.14], "k_mesh": [4, 4, 1], "largest_force_eV_per_angstrom": 0.108, "relaxation_settled": true, "thickest_mixed_layer_angstrom": 5.8, "contact_atoms": 88, "contact_atoms_over_3.6_angstrom_from_the_semiconductors": 25, "structure_from_the_learned_potential": {"lattice_angstrom": [[7.707, 7.707, 0.0], [-7.707, 7.707, 0.0], [0.746, 3.718, 38.284]], "species": ["P", "Ti", "Ti", "Ti", "Ti", "Ti", "Ti", "Ti", "Ti", "Ti", "Ti", "Ti", "Ti", "Ti", "Ti", "Ti", "P", "P", "P", "P", "P", "P", "Ti", "P", "Ti", "Ti", "Ti", "Ti", "Ti", "Ti", "Ti", "Ti", "Ti", "Ga", "Ti", "P", "P", "Ga", "Ti", "Ti", "Ti", "Ga", "Ga", "Ga", "Ga", "Ga", "Ga", "Ti", "P", "P", "P", "P", "P", "P", "P", "P", "Ga", "Ga", "Ga", "Ga", "Ga", "Ga", "Ga", "Ga", "P", "P", "P", "P", "P", "P", "P", "P", "Ga", "Ga", "Ga", "Ga", "Ga", "Ga", "Ga", "Ga", "P", "P", "P", "P", "P", "P", "P", "P", "Ga", "Ga", "Ga", "Ga", "Ga", "Ga", "Ga", "Ga", "P", "P", "P", "P", "P", "P", "P", "P", "Ga", "Ga", "Ga", "Ga", "Ga", "Ga", "Ga", "Ga", "P", "P", "P", "P", "P", "P", "P", "P", "Ga", "Ga", "Ga", "Ga", "Ga", "Ga", "Ga", "Ga", "P", "P", "P", "P", "P", "P", "P", "P", "Ga", "Ga", "Ga", "Ga", "Ga", "Ga", "Ga", "Ga", "P", "P", "P", "P", "P", "P", "P", "P", "Ga", "Ga", "Ga", "Ga", "Ga", "Ga", "Ga", "Ga", "P", "P", "P", "P", "P", "P", "P", "P", "Ga", "Ga", "Ga", "Ga", "Ga", "Ti", "Ga", "Ga", "Ga", "Ti", "Ti", "Ti", "Ti", "Ti", "Ti", "Ti", "Ti", "Ti", "Ti", "P", "Ti", "Ti", "P", "P", "P", "P", "P", "P", "P", "P", "Ti", "Ti", "Ti", "Ti", "Ti", "Ti", "Ti", "Ti", "Ti", "Ti", "Ti", "Ti", "Ti", "Ti", "Ti", "Ti", "Ti", "Ti", "Ti", "Ti", "Ti", "Ti", "Ti", "Ti", "Ti", "Ti", "Ti", "Ti", "Ti", "Ti", "Ti", "Ti", "Ti", "Ti", "Ti", "Ti", "Ti", "Ti", "Ti", "Ti", "Ti", "Ti", "Ti", "Ti", "Ti"], "cartesian_positions_angstrom": [[4.227, 7.338, -17.177], [-5.009, 6.138, -16.944], [1.112, 11.489, -16.783], [4.342, 4.832, -17.798], [-1.26, 6.103, -16.478], [6.038, 8.954, -16.747], [0.007, 8.744, -16.896], [-3.099, 3.788, -16.519], [-4.753, 10.572, -16.399], [0.232, 3.551, -16.562], [-6.695, 8.246, -16.542], [2.032, 6.04, -16.425], [-1.734, 10.849, -16.148], [-3.161, 8.318, -16.337], [-1.198, 13.744, -16.418], [2.77, 9.196, -16.173], [-3.388, 6.075, -15.218], [0.85, 13.632, -15.008], [0.194, 5.435, -14.742], [4.88, 9.658, -14.732], [-3.458, 12.413, -15.261], [1.434, 2.101, -14.564], [4.239, 7.181, -14.599], [-1.221, 8.81, -14.722], [0.547, 10.58, -14.337], [-0.531, 0.351, -14.274], [-0.859, 3.306, -14.121], [-5.177, 7.543, -14.132], [-4.159, 4.063, -14.077], [-3.515, 10.029, -14.02], [2.164, 4.434, -13.843], [0.992, 7.638, -14.138], [-1.844, 6.61, -13.492], [2.739, 9.389, -13.268], [-1.544, 12.662, -13.676], [5.699, 7.061, -12.561], [-2.265, 4.293, -12.416], [2.812, 6.888, -12.24], [1.805, 1.976, -12.116], [5.279, 9.449, -12.234], [-1.32, 9.592, -12.358], [-3.717, 11.559, -11.787], [-3.757, 7.817, -11.842], [-7.33, 7.436, -11.776], [0.201, 4.021, -11.609], [0.5, 11.568, -11.812], [0.208, 7.485, -11.599], [3.319, 11.68, -11.388], [0.043, 1.857, -10.295], [0.091, 13.386, -10.261], [-3.898, 9.668, -10.321], [3.736, 5.743, -10.328], [3.876, 9.649, -10.212], [-0.001, 9.587, -10.282], [-3.893, 6.0, -10.181], [-0.012, 5.75, -10.072], [5.746, 5.836, -9.022], [1.934, 13.52, -8.798], [-1.926, 1.953, -8.828], [1.956, 5.702, -8.809], [1.941, 9.575, -8.861], [-1.995, 5.804, -8.821], [-5.791, 9.611, -8.79], [-1.933, 9.652, -8.865], [-1.946, 11.623, -7.572], [5.795, 7.693, -7.541], [1.926, 11.534, -7.506], [1.935, 7.669, -7.495], [-5.798, 7.703, -7.437], [-1.917, 3.87, -7.474], [-1.934, 7.738, -7.482], [1.935, 3.818, -7.446], [7.685, 7.708, -6.117], [0.001, 3.853, -6.109], [-3.861, 3.841, -6.127], [-3.85, 7.714, -6.112], [-3.828, 11.559, -6.129], [3.868, 7.712, -6.14], [0.005, 7.716, -6.127], [-0.017, 11.562, -6.155], [0.0, 1.927, -4.769], [0.0, 5.781, -4.769], [-3.854, 5.781, -4.769], [-3.854, 9.634, -4.769], [3.854, 5.781, -4.769], [3.854, 9.634, -4.769], [0.0, 9.634, -4.769], [0.0, 13.488, -4.769], [1.927, 13.488, -3.406], [1.927, 1.927, -3.406], [-1.927, 1.927, -3.406], [-1.927, 5.781, -3.406], [-1.927, 9.634, -3.406], [5.781, 5.781, -3.406], [1.927, 5.781, -3.406], [1.927, 9.634, -3.406], [-5.781, 7.708, -2.044], [1.927, 3.854, -2.044], [-1.927, 3.854, -2.044], [-1.927, 7.708, -2.044], [-1.927, 11.561, -2.044], [5.781, 7.708, -2.044], [1.927, 7.708, -2.044], [1.927, 11.561, -2.044], [-3.854, 3.854, -0.681], [-3.854, 7.708, -0.681], [7.708, 7.708, -0.681], [0.0, 3.854, -0.681], [0.0, 7.708, -0.681], [0.0, 11.561, -0.681], [-3.854, 11.561, -0.681], [3.854, 7.708, -0.681], [-3.854, 5.781, 0.681], [-3.854, 9.634, 0.681], [0.0, 1.927, 0.681], [0.0, 5.781, 0.681], [0.0, 9.634, 0.681], [0.0, 13.488, 0.681], [3.854, 5.781, 0.681], [3.854, 9.634, 0.681], [-1.927, 1.927, 2.044], [-1.927, 5.781, 2.044], [-5.781, 5.781, 2.044], [-5.781, 9.634, 2.044], [1.927, 5.781, 2.044], [1.927, 9.634, 2.044], [-1.927, 9.634, 2.044], [-1.927, 13.488, 2.044], [-1.927, 3.854, 3.406], [-1.927, 7.708, 3.406], [-5.781, 7.708, 3.406], [1.927, 3.854, 3.406], [1.927, 7.708, 3.406], [1.927, 11.561, 3.406], [-1.927, 11.561, 3.406], [5.781, 7.708, 3.406], [7.708, 7.708, 4.769], [0.0, 3.854, 4.769], [3.854, 11.561, 4.769], [-3.854, 7.708, 4.769], [-3.854, 11.561, 4.769], [3.854, 7.708, 4.769], [0.0, 7.708, 4.769], [0.0, 11.561, 4.769], [0.01, 1.964, 6.187], [-0.069, 5.772, 6.138], [-3.812, 5.788, 6.091], [-3.847, 9.642, 6.184], [3.865, 5.742, 6.139], [3.848, 9.65, 6.104], [-0.056, 9.623, 6.162], [0.027, 13.472, 6.135], [1.916, 9.673, 7.412], [-5.716, 5.801, 7.411], [1.877, 5.746, 7.402], [-1.892, 13.382, 7.484], [-1.979, 2.045, 7.494], [-1.949, 9.612, 7.612], [1.952, 1.971, 7.57], [-1.968, 5.751, 7.552], [5.881, 7.711, 8.614], [1.937, 7.69, 8.706], [2.0, 11.582, 8.824], [-2.084, 7.615, 9.057], [-1.844, 11.534, 9.035], [-2.121, 3.931, 9.083], [1.835, 3.948, 9.0], [-5.661, 7.645, 9.009], [4.098, 7.861, 10.037], [-0.018, 0.584, 9.939], [-0.01, 7.789, 10.188], [0.286, 12.229, 10.258], [3.516, 10.56, 10.449], [-4.102, 5.596, 10.14], [-0.122, 3.3, 10.284], [-3.912, 8.655, 10.424], [3.833, 3.78, 10.392], [2.177, 6.107, 10.567], [-1.013, 10.164, 11.425], [-2.312, 4.112, 11.826], [-5.953, 7.265, 11.77], [-2.513, 6.933, 11.983], [4.832, 5.784, 12.069], [-0.831, 1.492, 12.169], [3.541, 8.783, 12.343], [1.41, 4.294, 12.477], [-3.813, 10.05, 12.611], [1.372, 9.932, 12.576], [0.472, 7.613, 12.637], [0.587, 12.424, 12.761], [-4.492, 5.539, 12.848], [-0.766, 14.554, 12.822], [2.706, 6.509, 13.088], [1.505, 1.813, 13.009], [-1.91, 11.527, 13.306], [-0.735, 5.5, 13.196], [-1.821, 8.8, 13.352], [5.107, 10.185, 13.684], [2.844, 10.992, 14.288], [-4.144, 7.758, 14.34], [-0.349, 3.183, 14.378], [5.181, 7.809, 14.529], [0.027, 10.305, 14.645], [3.796, 4.863, 14.622], [-2.712, 5.022, 14.633], [2.021, 8.28, 14.816], [1.062, 5.618, 14.96], [0.467, 0.274, 14.651], [-1.094, 13.096, 14.921], [1.835, 13.33, 15.156], [-1.071, 7.353, 15.081], [2.287, 2.573, 15.198], [-2.648, 10.096, 15.32], [0.314, 12.124, 17.347], [-0.808, 9.538, 17.222], [-2.889, 7.337, 17.037], [-4.019, 4.786, 17.058], [6.961, 7.031, 16.911], [-2.524, 12.332, 17.201], [-4.014, 9.953, 17.712], [-5.697, 7.747, 16.997], [5.08, 10.262, 16.253], [3.469, 6.831, 16.78], [2.046, 4.491, 17.173], [0.137, 2.071, 16.96], [2.175, 9.885, 16.975], [0.748, 7.245, 17.22], [-1.056, 4.938, 17.013], [2.029, 13.392, 19.117], [0.755, 10.279, 19.431], [-0.979, 7.865, 19.472], [-2.736, 5.506, 19.519], [-7.629, 8.025, 19.423], [-1.41, 13.446, 19.549], [-2.075, 10.626, 19.497], [-4.044, 7.937, 19.459], [-1.235, 2.969, 19.123], [5.084, 8.295, 18.187], [3.556, 4.991, 19.492], [1.59, 2.704, 19.354], [3.497, 10.689, 19.178], [2.462, 8.008, 19.437], [0.693, 5.484, 19.398]]}, "structure_relaxed_in_r2scan": {"lattice_angstrom": [[7.707, 7.707, 0.0], [-7.707, 7.707, 0.0], [0.712, 3.747, 38.247]], "species": ["P", "Ti", "Ti", "Ti", "Ti", "Ti", "Ti", "Ti", "Ti", "Ti", "Ti", "Ti", "Ti", "Ti", "Ti", "Ti", "P", "P", "P", "P", "P", "P", "Ti", "P", "Ti", "Ti", "Ti", "Ti", "Ti", "Ti", "Ti", "Ti", "Ti", "Ga", "Ti", "P", "P", "Ga", "Ti", "Ti", "Ti", "Ga", "Ga", "Ga", "Ga", "Ga", "Ga", "Ti", "P", "P", "P", "P", "P", "P", "P", "P", "Ga", "Ga", "Ga", "Ga", "Ga", "Ga", "Ga", "Ga", "P", "P", "P", "P", "P", "P", "P", "P", "Ga", "Ga", "Ga", "Ga", "Ga", "Ga", "Ga", "Ga", "P", "P", "P", "P", "P", "P", "P", "P", "Ga", "Ga", "Ga", "Ga", "Ga", "Ga", "Ga", "Ga", "P", "P", "P", "P", "P", "P", "P", "P", "Ga", "Ga", "Ga", "Ga", "Ga", "Ga", "Ga", "Ga", "P", "P", "P", "P", "P", "P", "P", "P", "Ga", "Ga", "Ga", "Ga", "Ga", "Ga", "Ga", "Ga", "P", "P", "P", "P", "P", "P", "P", "P", "Ga", "Ga", "Ga", "Ga", "Ga", "Ga", "Ga", "Ga", "P", "P", "P", "P", "P", "P", "P", "P", "Ga", "Ga", "Ga", "Ga", "Ga", "Ga", "Ga", "Ga", "P", "P", "P", "P", "P", "P", "P", "P", "Ga", "Ga", "Ga", "Ga", "Ga", "Ti", "Ga", "Ga", "Ga", "Ti", "Ti", "Ti", "Ti", "Ti", "Ti", "Ti", "Ti", "Ti", "Ti", "P", "Ti", "Ti", "P", "P", "P", "P", "P", "P", "P", "P", "Ti", "Ti", "Ti", "Ti", "Ti", "Ti", "Ti", "Ti", "Ti", "Ti", "Ti", "Ti", "Ti", "Ti", "Ti", "Ti", "Ti", "Ti", "Ti", "Ti", "Ti", "Ti", "Ti", "Ti", "Ti", "Ti", "Ti", "Ti", "Ti", "Ti", "Ti", "Ti", "Ti", "Ti", "Ti", "Ti", "Ti", "Ti", "Ti", "Ti", "Ti", "Ti", "Ti", "Ti", "Ti"], "cartesian_positions_angstrom": [[4.232, 7.37, -17.159], [-5.139, 6.085, -16.915], [0.993, 11.541, -16.621], [4.363, 4.895, -17.757], [-1.212, 6.207, -16.421], [6.097, 8.955, -16.774], [0.081, 8.847, -16.857], [-3.0, 3.824, -16.513], [-4.768, 10.652, -16.43], [0.238, 3.598, -16.522], [-6.626, 8.334, -16.573], [2.024, 6.061, -16.395], [-1.733, 10.836, -16.037], [-3.225, 8.395, -16.284], [-1.143, 13.83, -16.481], [2.81, 9.288, -16.158], [-3.439, 6.106, -15.296], [0.844, 13.607, -14.915], [0.194, 5.459, -14.672], [4.93, 9.654, -14.727], [-3.463, 12.414, -15.224], [1.456, 2.162, -14.583], [4.277, 7.17, -14.566], [-1.218, 8.772, -14.729], [0.644, 10.513, -14.267], [-0.44, 0.398, -14.267], [-0.844, 3.312, -14.09], [-5.173, 7.586, -14.131], [-4.104, 4.066, -14.088], [-3.562, 9.986, -13.97], [2.161, 4.47, -13.814], [1.004, 7.684, -14.101], [-1.945, 6.654, -13.552], [2.864, 9.354, -13.257], [-1.452, 12.669, -13.787], [5.79, 7.068, -12.579], [-2.287, 4.4, -12.4], [2.767, 6.849, -12.246], [1.722, 2.004, -12.187], [5.451, 9.51, -12.195], [-1.296, 9.597, -12.376], [-3.644, 11.566, -11.778], [-3.708, 7.84, -11.819], [-7.334, 7.488, -11.722], [0.129, 4.008, -11.587], [0.508, 11.597, -11.789], [0.195, 7.491, -11.593], [3.311, 11.634, -11.365], [0.014, 1.9, -10.249], [0.104, 13.406, -10.243], [-3.906, 9.675, -10.32], [3.766, 5.748, -10.345], [3.884, 9.568, -10.245], [0.008, 9.602, -10.268], [-3.891, 5.995, -10.189], [-0.009, 5.751, -10.067], [5.758, 5.835, -9.022], [1.941, 13.52, -8.8], [-1.955, 1.946, -8.822], [1.973, 5.7, -8.832], [1.95, 9.579, -8.877], [-1.991, 5.805, -8.833], [-5.786, 9.618, -8.808], [-1.933, 9.652, -8.885], [-1.944, 11.616, -7.567], [5.793, 7.692, -7.528], [1.936, 11.533, -7.51], [1.94, 7.667, -7.501], [-5.789, 7.711, -7.439], [-1.929, 3.875, -7.481], [-1.933, 7.738, -7.487], [1.934, 3.822, -7.447], [7.69, 7.711, -6.121], [-0.005, 3.852, -6.12], [-3.861, 3.842, -6.128], [-3.845, 7.716, -6.116], [-3.827, 11.557, -6.134], [3.866, 7.708, -6.143], [0.008, 7.711, -6.137], [-0.012, 11.561, -6.164], [0.0, 1.927, -4.769], [0.0, 5.781, -4.769], [-3.854, 5.781, -4.769], [-3.854, 9.634, -4.769], [3.854, 5.781, -4.769], [3.854, 9.634, -4.769], [0.0, 9.634, -4.769], [0.0, 13.488, -4.769], [1.927, 13.488, -3.406], [1.927, 1.927, -3.406], [-1.927, 1.927, -3.406], [-1.927, 5.781, -3.406], [-1.927, 9.634, -3.406], [5.781, 5.781, -3.406], [1.927, 5.781, -3.406], [1.927, 9.634, -3.406], [-5.781, 7.708, -2.044], [1.927, 3.854, -2.044], [-1.927, 3.854, -2.044], [-1.927, 7.708, -2.044], [-1.927, 11.561, -2.044], [5.781, 7.708, -2.044], [1.927, 7.708, -2.044], [1.927, 11.561, -2.044], [-3.854, 3.854, -0.681], [-3.854, 7.708, -0.681], [7.708, 7.708, -0.681], [0.0, 3.854, -0.681], [0.0, 7.708, -0.681], [0.0, 11.561, -0.681], [-3.854, 11.561, -0.681], [3.854, 7.708, -0.681], [-3.854, 5.781, 0.681], [-3.854, 9.634, 0.681], [0.0, 1.927, 0.681], [0.0, 5.781, 0.681], [0.0, 9.634, 0.681], [0.0, 13.488, 0.681], [3.854, 5.781, 0.681], [3.854, 9.634, 0.681], [-1.927, 1.927, 2.044], [-1.927, 5.781, 2.044], [-5.781, 5.781, 2.044], [-5.781, 9.634, 2.044], [1.927, 5.781, 2.044], [1.927, 9.634, 2.044], [-1.927, 9.634, 2.044], [-1.927, 13.488, 2.044], [-1.927, 3.854, 3.406], [-1.927, 7.708, 3.406], [-5.781, 7.708, 3.406], [1.927, 3.854, 3.406], [1.927, 7.708, 3.406], [1.927, 11.561, 3.406], [-1.927, 11.561, 3.406], [5.781, 7.708, 3.406], [7.708, 7.708, 4.769], [0.0, 3.854, 4.769], [3.854, 11.561, 4.769], [-3.854, 7.708, 4.769], [-3.854, 11.561, 4.769], [3.854, 7.708, 4.769], [0.0, 7.708, 4.769], [0.0, 11.561, 4.769], [0.0, 1.967, 6.166], [-0.049, 5.778, 6.141], [-3.812, 5.785, 6.093], [-3.836, 9.64, 6.153], [3.852, 5.747, 6.151], [3.841, 9.654, 6.105], [-0.05, 9.623, 6.157], [0.033, 13.469, 6.134], [1.907, 9.672, 7.434], [-5.709, 5.802, 7.436], [1.88, 5.761, 7.46], [-1.896, 13.359, 7.489], [-1.975, 2.066, 7.5], [-1.954, 9.598, 7.608], [1.957, 1.959, 7.527], [-1.961, 5.752, 7.55], [5.898, 7.709, 8.57], [1.937, 7.725, 8.782], [1.979, 11.583, 8.852], [-2.087, 7.605, 9.026], [-1.858, 11.512, 9.047], [-2.103, 3.939, 9.08], [1.824, 3.907, 8.986], [-5.652, 7.692, 8.966], [4.223, 7.763, 10.111], [-0.013, 0.493, 9.944], [-0.076, 7.782, 10.248], [0.284, 12.39, 10.262], [3.52, 10.516, 10.44], [-4.091, 5.568, 10.13], [-0.112, 3.226, 10.287], [-3.92, 8.576, 10.421], [3.806, 3.751, 10.389], [2.13, 6.14, 10.57], [-0.975, 10.208, 11.454], [-2.296, 4.097, 11.792], [-5.998, 7.231, 11.781], [-2.492, 6.896, 12.002], [4.816, 5.777, 12.09], [-1.044, 1.35, 12.128], [3.549, 8.772, 12.326], [1.563, 4.282, 12.518], [-3.846, 9.999, 12.605], [1.391, 9.936, 12.509], [0.503, 7.604, 12.677], [0.563, 12.368, 12.77], [-4.501, 5.513, 12.857], [-0.779, 14.498, 12.907], [2.723, 6.531, 13.105], [1.37, 1.806, 12.926], [-1.946, 11.502, 13.335], [-0.686, 5.46, 13.19], [-1.786, 8.779, 13.352], [5.059, 10.183, 13.697], [2.783, 11.015, 14.321], [-4.05, 7.696, 14.359], [-0.376, 3.162, 14.312], [5.1, 7.806, 14.563], [0.008, 10.272, 14.614], [3.78, 4.841, 14.679], [-2.712, 5.018, 14.645], [2.044, 8.26, 14.904], [1.089, 5.599, 15.027], [0.405, 0.31, 14.699], [-1.136, 13.06, 14.991], [1.85, 13.379, 15.172], [-1.062, 7.326, 15.095], [2.258, 2.506, 15.127], [-2.687, 10.018, 15.324], [0.385, 12.202, 17.318], [-0.868, 9.625, 17.237], [-2.904, 7.346, 17.044], [-3.953, 4.781, 17.049], [6.898, 7.05, 16.983], [-2.44, 12.215, 17.281], [-3.965, 9.914, 17.733], [-5.736, 7.775, 17.001], [5.121, 10.265, 16.256], [3.547, 6.731, 16.831], [2.146, 4.395, 17.136], [0.156, 2.07, 16.949], [2.181, 9.952, 16.999], [0.739, 7.278, 17.223], [-1.027, 4.94, 17.088], [2.076, 13.41, 19.053], [0.669, 10.385, 19.425], [-1.023, 7.834, 19.362], [-2.695, 5.528, 19.471], [-7.578, 8.034, 19.413], [-1.349, 13.387, 19.606], [-2.186, 10.553, 19.627], [-4.047, 7.849, 19.516], [-1.277, 2.986, 19.088], [4.985, 8.284, 18.281], [3.57, 5.072, 19.449], [1.56, 2.768, 19.359], [3.425, 10.772, 19.19], [2.353, 8.136, 19.456], [0.761, 5.546, 19.348]]}}, {"contact_face": "(10-11)", "contact_strains_percent": [0.5, -4.9], "area_angstrom2": 44.6, "formula": "Ga23P27Ti36", "electron_barrier_eV": 1.1, "hole_barrier_eV": 1.14, "interface_energy_J_per_m2": -1.66, "rough_electron_barriers_at_the_semiconductors_upper_and_lower_faces_from_the_field_in_its_middle_eV": [1.22, 0.97], "depth_of_the_deepest_atom_whose_bonding_differs_from_the_bulks_angstrom": 4.1, "k_mesh": [6, 4, 1], "largest_force_eV_per_angstrom": 0.055, "relaxation_settled": true, "thickest_mixed_layer_angstrom": 3.7, "contact_atoms": 36, "contact_atoms_over_3.6_angstrom_from_the_semiconductors": 11, "structure_from_the_learned_potential": {"lattice_angstrom": [[3.854, 3.854, 0.0], [-7.707, 3.854, 0.0], [-0.633, -2.568, 35.37]], "species": ["Ti", "Ti", "Ti", "Ti", "Ti", "P", "P", "Ti", "Ti", "Ti", "Ti", "P", "Ti", "Ga", "Ti", "Ga", "Ga", "P", "P", "P", "Ga", "Ga", "Ga", "P", "P", "P", "Ga", "Ga", "Ga", "P", "P", "P", "Ga", "Ga", "Ga", "P", "P", "P", "Ga", "Ga", "Ga", "P", "P", "P", "Ga", "Ga", "Ga", "P", "P", "P", "Ga", "Ga", "Ga", "P", "P", "P", "Ga", "Ga", "Ti", "Ti", "P", "Ti", "Ti", "Ti", "Ti", "Ti", "P", "P", "Ti", "Ti", "Ti", "Ti", "Ti", "Ti", "Ti", "Ti", "Ti", "Ti", "Ti", "Ti", "Ti", "Ti", "Ti", "Ti", "Ti", "Ti"], "cartesian_positions_angstrom": [[-1.962, 4.877, -13.705], [0.276, 0.591, -13.712], [0.996, 3.873, -13.402], [-4.796, 5.584, -13.446], [-3.72, 2.773, -12.979], [-1.178, 2.548, -12.951], [2.957, 3.461, -11.631], [-2.286, 6.902, -11.557], [0.66, 1.96, -11.252], [-1.215, 4.29, -11.222], [-4.176, 5.04, -10.734], [-3.895, 2.621, -10.452], [1.353, 4.534, -10.081], [-0.708, 2.593, -9.176], [-3.9, 7.661, -9.167], [-2.143, 5.7, -8.996], [1.897, 1.868, -8.765], [1.87, 3.944, -7.571], [-5.82, 3.739, -7.465], [-1.836, 3.876, -7.531], [-3.804, 3.82, -6.151], [-0.044, 0.004, -6.103], [0.006, 3.876, -6.095], [-3.854, 5.781, -4.769], [0.0, 1.927, -4.769], [-3.854, 1.927, -4.769], [-1.927, 1.927, -3.406], [-1.927, 5.781, -3.406], [1.927, 1.927, -3.406], [-1.927, 3.854, -2.044], [-5.781, 3.854, -2.044], [1.927, 3.854, -2.044], [0.0, 0.0, -0.681], [0.0, 3.854, -0.681], [-3.854, 3.854, -0.681], [0.0, 1.927, 0.681], [-3.854, 1.927, 0.681], [-3.854, 5.781, 0.681], [-1.927, 5.781, 2.044], [1.927, 1.927, 2.044], [-1.927, 1.927, 2.044], [-5.781, 3.854, 3.406], [1.927, 3.854, 3.406], [-1.927, 3.854, 3.406], [0.0, 3.854, 4.769], [-3.854, 3.854, 4.769], [0.0, 0.0, 4.769], [-3.81, 1.911, 6.161], [-3.844, 5.786, 6.096], [-0.073, 1.931, 6.143], [1.902, 2.023, 7.369], [-1.924, 5.674, 7.448], [-1.93, 1.938, 7.662], [-5.672, 3.881, 8.635], [1.873, 3.754, 8.97], [-1.879, 3.943, 9.064], [-3.637, 7.254, 9.999], [-3.906, 3.046, 10.078], [-0.03, 4.126, 10.676], [-5.503, 5.448, 10.646], [-0.152, 1.78, 11.109], [-2.784, 4.986, 11.535], [-2.047, 1.99, 12.598], [-4.704, 2.91, 12.516], [-7.466, 3.815, 12.652], [1.031, 2.916, 12.992], [-1.057, 4.272, 13.154], [-4.61, 5.398, 13.158], [-2.367, 5.991, 14.596], [0.377, 4.993, 15.099], [2.823, 3.415, 14.985], [-0.785, 2.394, 15.083], [-3.333, 3.694, 14.753], [-6.087, 4.724, 15.1], [1.188, 2.941, 17.249], [-1.424, 4.187, 17.226], [-3.929, 5.495, 17.066], [-0.196, 0.593, 17.33], [-2.773, 1.836, 17.671], [-5.207, 3.061, 17.235], [-0.662, 2.448, 19.493], [-3.295, 3.933, 19.592], [-5.757, 5.063, 19.445], [1.766, 3.86, 19.999], [-0.811, 5.301, 19.769], [-3.36, 6.693, 19.423]]}, "structure_relaxed_in_r2scan": {"lattice_angstrom": [[3.854, 3.854, 0.0], [-7.707, 3.854, 0.0], [-0.56, -2.614, 35.332]], "species": ["Ti", "Ti", "Ti", "Ti", "Ti", "P", "P", "Ti", "Ti", "Ti", "Ti", "P", "Ti", "Ga", "Ti", "Ga", "Ga", "P", "P", "P", "Ga", "Ga", "Ga", "P", "P", "P", "Ga", "Ga", "Ga", "P", "P", "P", "Ga", "Ga", "Ga", "P", "P", "P", "Ga", "Ga", "Ga", "P", "P", "P", "Ga", "Ga", "Ga", "P", "P", "P", "Ga", "Ga", "Ga", "P", "P", "P", "Ga", "Ga", "Ti", "Ti", "P", "Ti", "Ti", "Ti", "Ti", "Ti", "P", "P", "Ti", "Ti", "Ti", "Ti", "Ti", "Ti", "Ti", "Ti", "Ti", "Ti", "Ti", "Ti", "Ti", "Ti", "Ti", "Ti", "Ti", "Ti"], "cartesian_positions_angstrom": [[-2.018, 4.898, -13.694], [0.326, 0.57, -13.698], [0.981, 3.87, -13.374], [-4.805, 5.622, -13.447], [-3.727, 2.762, -12.95], [-1.178, 2.525, -12.951], [2.968, 3.497, -11.631], [-2.244, 6.933, -11.548], [0.668, 1.932, -11.276], [-1.168, 4.326, -11.248], [-4.096, 5.058, -10.796], [-3.856, 2.655, -10.441], [1.365, 4.525, -10.055], [-0.691, 2.631, -9.186], [-3.877, 7.675, -9.204], [-2.082, 5.689, -8.967], [1.919, 1.867, -8.804], [1.859, 3.958, -7.589], [-5.805, 3.756, -7.468], [-1.844, 3.868, -7.513], [-3.8, 3.818, -6.148], [-0.046, 0.002, -6.13], [0.003, 3.878, -6.099], [-3.854, 5.781, -4.769], [0.0, 1.927, -4.769], [-3.854, 1.927, -4.769], [-1.927, 1.927, -3.406], [-1.927, 5.781, -3.406], [1.927, 1.927, -3.406], [-1.927, 3.854, -2.044], [-5.781, 3.854, -2.044], [1.927, 3.854, -2.044], [0.0, 0.0, -0.681], [0.0, 3.854, -0.681], [-3.854, 3.854, -0.681], [0.0, 1.927, 0.681], [-3.854, 1.927, 0.681], [-3.854, 5.781, 0.681], [-1.927, 5.781, 2.044], [1.927, 1.927, 2.044], [-1.927, 1.927, 2.044], [-5.781, 3.854, 3.406], [1.927, 3.854, 3.406], [-1.927, 3.854, 3.406], [0.0, 3.854, 4.769], [-3.854, 3.854, 4.769], [0.0, 0.0, 4.769], [-3.802, 1.915, 6.162], [-3.86, 5.79, 6.094], [-0.06, 1.936, 6.142], [1.898, 2.033, 7.4], [-1.933, 5.666, 7.429], [-1.907, 1.952, 7.67], [-5.673, 3.86, 8.628], [1.886, 3.784, 8.987], [-1.891, 3.965, 9.065], [-3.624, 7.25, 10.019], [-3.908, 3.05, 10.084], [-0.043, 4.123, 10.715], [-5.516, 5.454, 10.631], [-0.144, 1.787, 11.11], [-2.812, 5.006, 11.536], [-2.041, 2.03, 12.581], [-4.711, 2.868, 12.513], [-7.507, 3.841, 12.674], [1.01, 2.993, 13.015], [-1.125, 4.261, 13.183], [-4.645, 5.398, 13.149], [-2.445, 5.99, 14.577], [0.273, 5.025, 15.134], [2.801, 3.382, 15.012], [-0.771, 2.384, 15.053], [-3.289, 3.712, 14.702], [-6.061, 4.667, 15.124], [1.171, 2.918, 17.231], [-1.435, 4.145, 17.2], [-3.977, 5.468, 17.065], [-0.189, 0.55, 17.374], [-2.739, 1.809, 17.675], [-5.192, 3.004, 17.316], [-0.61, 2.421, 19.469], [-3.29, 3.887, 19.51], [-5.727, 5.061, 19.37], [1.81, 3.847, 19.954], [-0.797, 5.253, 19.768], [-3.322, 6.68, 19.424]]}}, {"contact_face": "(0001)", "contact_strains_percent": [3.2, -3.6], "area_angstrom2": 89.1, "formula": "Ga48P57Ti65", "electron_barrier_eV": 1.06, "hole_barrier_eV": 1.17, "interface_energy_J_per_m2": -1.58, "depth_of_the_deepest_atom_whose_bonding_differs_from_the_bulks_angstrom": 4.2, "k_mesh": [4, 4, 1], "largest_force_eV_per_angstrom": 0.057, "relaxation_settled": true, "thickest_mixed_layer_angstrom": 2.8, "contact_atoms": 65, "contact_atoms_over_3.6_angstrom_from_the_semiconductors": 24, "structure_from_the_learned_potential": {"lattice_angstrom": [[3.854, 7.707, 0.0], [-7.707, 7.707, 0.0], [-2.105, -1.509, 34.728]], "species": ["Ti", "Ti", "Ti", "Ti", "Ti", "Ti", "Ti", "Ti", "Ti", "Ti", "Ti", "Ti", "P", "P", "P", "P", "P", "P", "P", "P", "Ti", "Ti", "Ti", "Ti", "Ti", "Ti", "Ga", "Ga", "Ga", "Ga", "Ga", "P", "P", "P", "P", "P", "P", "Ga", "Ga", "Ga", "Ga", "Ga", "Ga", "Ga", "P", "P", "P", "P", "P", "P", "Ga", "Ga", "Ga", "Ga", "Ga", "Ga", "P", "P", "P", "P", "P", "P", "Ga", "Ga", "Ga", "Ga", "Ga", "Ga", "P", "P", "P", "P", "P", "P", "Ga", "Ga", "Ga", "Ga", "Ga", "Ga", "P", "P", "P", "P", "P", "P", "Ga", "Ga", "Ga", "Ga", "Ga", "Ga", "P", "P", "P", "P", "P", "P", "Ga", "Ga", "Ga", "Ga", "Ga", "Ga", "P", "P", "P", "P", "P", "P", "Ga", "Ga", "Ga", "Ga", "Ti", "Ti", "Ga", "Ga", "Ti", "P", "Ti", "Ti", "Ti", "Ti", "Ti", "Ti", "Ti", "Ti", "P", "P", "P", "P", "P", "P", "Ti", "Ti", "Ti", "Ti", "Ti", "Ti", "Ti", "Ti", "Ti", "Ti", "Ti", "Ti", "Ti", "Ti", "Ti", "Ti", "Ti", "Ti", "Ti", "Ti", "Ti", "Ti", "Ti", "Ti", "Ti", "Ti", "Ti", "Ti", "Ti", "Ti", "Ti", "Ti", "Ti", "Ti", "Ti", "Ti"], "cartesian_positions_angstrom": [[-2.185, 13.654, -13.052], [-0.492, 11.596, -12.866], [1.023, 2.805, -12.919], [2.394, 5.325, -13.28], [-2.786, 6.37, -12.861], [-0.217, 5.226, -12.336], [-1.812, 2.812, -12.883], [-3.57, 11.032, -12.665], [-0.301, 0.125, -12.626], [0.462, 8.024, -12.543], [-1.914, 9.071, -11.741], [-4.771, 8.396, -12.126], [-1.293, 6.85, -10.95], [-3.78, 13.128, -11.278], [0.24, 10.12, -11.064], [-4.5, 5.994, -11.163], [-0.42, 3.43, -10.791], [1.742, 6.481, -11.128], [0.97, 1.451, -10.836], [-3.68, 9.907, -10.334], [-2.558, 4.584, -10.316], [2.094, 3.867, -10.526], [-1.902, 11.66, -10.295], [-2.599, 14.728, -9.893], [2.336, 8.932, -10.3], [-3.156, 7.519, -9.602], [-5.432, 9.456, -8.75], [-1.069, 5.894, -8.52], [1.362, 5.92, -8.652], [-0.904, 9.404, -8.876], [-4.453, 5.485, -8.578], [-1.92, 3.649, -7.633], [3.11, 7.411, -8.348], [-1.84, 11.407, -7.632], [-5.567, 7.477, -7.521], [1.983, 3.796, -7.622], [-1.908, 7.78, -7.38], [0.106, -0.006, -6.135], [-0.0, 3.818, -6.196], [0.118, 7.735, -6.091], [-3.784, 3.842, -6.145], [-3.771, 7.709, -6.031], [-3.785, 11.561, -6.198], [1.397, 8.954, -7.764], [0.0, 1.927, -4.769], [0.0, 5.781, -4.769], [0.0, 9.634, -4.769], [-3.854, 5.781, -4.769], [-3.854, 9.634, -4.769], [-3.854, 13.488, -4.769], [-5.781, 5.781, -3.406], [-5.781, 9.634, -3.406], [1.927, 5.781, -3.406], [-1.927, 1.927, -3.406], [-1.927, 5.781, -3.406], [-1.927, 9.634, -3.406], [-5.781, 7.708, -2.044], [1.927, 3.854, -2.044], [1.927, 7.708, -2.044], [-1.927, 3.854, -2.044], [-1.927, 7.708, -2.044], [-1.927, 11.561, -2.044], [-3.854, 3.854, -0.681], [-3.854, 7.708, -0.681], [-3.854, 11.561, -0.681], [0.0, 0.0, -0.681], [0.0, 3.854, -0.681], [0.0, 7.708, -0.681], [-3.854, 5.781, 0.681], [-3.854, 9.634, 0.681], [-3.854, 13.488, 0.681], [0.0, 1.927, 0.681], [0.0, 5.781, 0.681], [0.0, 9.634, 0.681], [1.927, 9.634, 2.044], [-1.927, 5.781, 2.044], [-1.927, 9.634, 2.044], [-5.781, 5.781, 2.044], [-5.781, 9.634, 2.044], [1.927, 5.781, 2.044], [-1.927, 3.854, 3.406], [-1.927, 7.708, 3.406], [-1.927, 11.561, 3.406], [-5.781, 7.708, 3.406], [1.927, 3.854, 3.406], [1.927, 7.708, 3.406], [0.0, 0.0, 4.769], [0.0, 3.854, 4.769], [0.0, 7.708, 4.769], [-3.854, 3.854, 4.769], [-3.854, 7.708, 4.769], [-3.854, 11.561, 4.769], [0.03, 1.962, 6.152], [-0.038, 5.751, 6.114], [-0.03, 9.657, 6.188], [-3.851, 5.76, 6.12], [-3.85, 9.652, 6.126], [-3.816, 13.471, 6.129], [1.912, 5.705, 7.375], [-1.897, 2.045, 7.488], [-1.949, 5.723, 7.497], [-5.736, 9.671, 7.508], [-1.88, 13.431, 7.504], [-1.998, 9.63, 7.578], [1.935, 7.683, 8.664], [-2.14, 7.615, 8.828], [-5.788, 7.69, 8.818], [-1.948, 11.579, 8.977], [-1.866, 3.856, 9.112], [-5.72, 11.661, 9.031], [-0.034, 8.092, 9.832], [3.738, 7.716, 10.134], [0.024, 10.663, 10.164], [-3.817, 12.497, 10.253], [1.603, 6.084, 10.774], [-1.507, 6.1, 10.681], [-4.476, 6.218, 10.832], [0.142, 3.687, 10.645], [-5.602, 8.963, 10.843], [-3.322, 9.601, 11.21], [-1.894, 11.608, 11.676], [-1.025, 8.868, 12.119], [-3.007, 14.232, 12.294], [-0.422, 1.76, 12.413], [-2.859, 4.361, 12.385], [-4.958, 11.114, 12.685], [-3.751, 7.758, 12.859], [0.189, 4.819, 12.974], [2.448, 5.973, 13.172], [1.102, 9.669, 12.964], [-1.505, 6.594, 13.254], [-6.014, 8.741, 13.379], [-4.897, 5.422, 13.406], [-2.743, 10.102, 13.508], [0.745, 7.638, 14.271], [-0.595, 10.77, 14.435], [-3.115, 12.418, 14.598], [3.482, 7.648, 14.854], [0.702, 2.611, 14.995], [-1.996, 8.252, 15.092], [-3.153, 5.616, 15.085], [-5.442, 7.146, 15.233], [-1.765, 2.889, 14.985], [1.986, 4.88, 15.3], [-4.368, 9.806, 15.236], [-0.578, 5.48, 15.561], [-3.82, 7.09, 17.499], [-2.385, 4.214, 17.414], [-0.951, 1.403, 17.328], [-3.346, 14.313, 17.373], [-1.29, 12.296, 16.963], [0.217, 9.312, 16.792], [1.478, 6.666, 17.143], [-4.194, 11.764, 17.355], [-2.482, 9.686, 17.426], [-1.199, 7.188, 17.564], [0.462, 3.836, 17.583], [-5.792, 9.062, 17.39], [-3.277, 5.449, 19.767], [-1.879, 3.002, 19.768], [3.506, 6.991, 20.002], [-2.48, 12.592, 19.463], [-0.762, 10.532, 19.557], [0.955, 8.085, 19.443], [2.014, 4.913, 19.47], [-4.287, 10.146, 19.635], [-2.214, 8.068, 19.901], [-0.574, 5.7, 19.655], [0.637, 1.851, 19.588], [-5.114, 7.423, 20.208]]}, "structure_relaxed_in_r2scan": {"lattice_angstrom": [[3.854, 7.707, 0.0], [-7.707, 7.707, 0.0], [-2.147, -1.434, 34.796]], "species": ["Ti", "Ti", "Ti", "Ti", "Ti", "Ti", "Ti", "Ti", "Ti", "Ti", "Ti", "Ti", "P", "P", "P", "P", "P", "P", "P", "P", "Ti", "Ti", "Ti", "Ti", "Ti", "Ti", "Ga", "Ga", "Ga", "Ga", "Ga", "P", "P", "P", "P", "P", "P", "Ga", "Ga", "Ga", "Ga", "Ga", "Ga", "Ga", "P", "P", "P", "P", "P", "P", "Ga", "Ga", "Ga", "Ga", "Ga", "Ga", "P", "P", "P", "P", "P", "P", "Ga", "Ga", "Ga", "Ga", "Ga", "Ga", "P", "P", "P", "P", "P", "P", "Ga", "Ga", "Ga", "Ga", "Ga", "Ga", "P", "P", "P", "P", "P", "P", "Ga", "Ga", "Ga", "Ga", "Ga", "Ga", "P", "P", "P", "P", "P", "P", "Ga", "Ga", "Ga", "Ga", "Ga", "Ga", "P", "P", "P", "P", "P", "P", "Ga", "Ga", "Ga", "Ga", "Ti", "Ti", "Ga", "Ga", "Ti", "P", "Ti", "Ti", "Ti", "Ti", "Ti", "Ti", "Ti", "Ti", "P", "P", "P", "P", "P", "P", "Ti", "Ti", "Ti", "Ti", "Ti", "Ti", "Ti", "Ti", "Ti", "Ti", "Ti", "Ti", "Ti", "Ti", "Ti", "Ti", "Ti", "Ti", "Ti", "Ti", "Ti", "Ti", "Ti", "Ti", "Ti", "Ti", "Ti", "Ti", "Ti", "Ti", "Ti", "Ti", "Ti", "Ti", "Ti", "Ti"], "cartesian_positions_angstrom": [[-2.178, 13.601, -13.014], [-0.451, 11.534, -12.926], [1.106, 2.78, -12.917], [2.41, 5.262, -13.289], [-2.797, 6.405, -12.863], [-0.231, 5.198, -12.475], [-1.736, 2.729, -12.976], [-3.503, 11.036, -12.692], [-0.285, 0.044, -12.523], [0.489, 7.982, -12.542], [-1.887, 9.021, -11.761], [-4.753, 8.374, -12.122], [-1.252, 6.79, -10.969], [-3.789, 13.099, -11.266], [0.302, 10.075, -11.131], [-4.471, 5.966, -11.155], [-0.405, 3.44, -10.85], [1.718, 6.4, -11.124], [0.986, 1.394, -10.833], [-3.65, 9.924, -10.364], [-2.538, 4.516, -10.343], [2.064, 3.842, -10.539], [-1.838, 11.632, -10.322], [-2.544, 14.682, -9.857], [2.388, 8.945, -10.322], [-3.135, 7.536, -9.618], [-5.38, 9.455, -8.768], [-1.077, 5.897, -8.536], [1.368, 5.887, -8.64], [-0.858, 9.408, -8.906], [-4.378, 5.474, -8.613], [-1.907, 3.648, -7.634], [3.1, 7.411, -8.34], [-1.812, 11.403, -7.683], [-5.574, 7.509, -7.506], [1.972, 3.789, -7.599], [-1.882, 7.793, -7.382], [0.133, -0.0, -6.144], [0.004, 3.817, -6.194], [0.145, 7.729, -6.087], [-3.784, 3.842, -6.155], [-3.756, 7.704, -6.054], [-3.764, 11.557, -6.221], [1.378, 8.968, -7.798], [0.0, 1.927, -4.769], [0.0, 5.781, -4.769], [0.0, 9.634, -4.769], [-3.854, 5.781, -4.769], [-3.854, 9.634, -4.769], [-3.854, 13.488, -4.769], [-5.781, 5.781, -3.406], [-5.781, 9.634, -3.406], [1.927, 5.781, -3.406], [-1.927, 1.927, -3.406], [-1.927, 5.781, -3.406], [-1.927, 9.634, -3.406], [-5.781, 7.708, -2.044], [1.927, 3.854, -2.044], [1.927, 7.708, -2.044], [-1.927, 3.854, -2.044], [-1.927, 7.708, -2.044], [-1.927, 11.561, -2.044], [-3.854, 3.854, -0.681], [-3.854, 7.708, -0.681], [-3.854, 11.561, -0.681], [0.0, 0.0, -0.681], [0.0, 3.854, -0.681], [0.0, 7.708, -0.681], [-3.854, 5.781, 0.681], [-3.854, 9.634, 0.681], [-3.854, 13.488, 0.681], [0.0, 1.927, 0.681], [0.0, 5.781, 0.681], [0.0, 9.634, 0.681], [1.927, 9.634, 2.044], [-1.927, 5.781, 2.044], [-1.927, 9.634, 2.044], [-5.781, 5.781, 2.044], [-5.781, 9.634, 2.044], [1.927, 5.781, 2.044], [-1.927, 3.854, 3.406], [-1.927, 7.708, 3.406], [-1.927, 11.561, 3.406], [-5.781, 7.708, 3.406], [1.927, 3.854, 3.406], [1.927, 7.708, 3.406], [0.0, 0.0, 4.769], [0.0, 3.854, 4.769], [0.0, 7.708, 4.769], [-3.854, 3.854, 4.769], [-3.854, 7.708, 4.769], [-3.854, 11.561, 4.769], [0.047, 1.959, 6.13], [-0.049, 5.757, 6.106], [-0.03, 9.648, 6.176], [-3.854, 5.765, 6.13], [-3.83, 9.648, 6.133], [-3.828, 13.475, 6.125], [1.895, 5.736, 7.383], [-1.884, 2.025, 7.45], [-1.945, 5.708, 7.522], [-5.726, 9.667, 7.513], [-1.902, 13.447, 7.516], [-1.982, 9.608, 7.609], [1.928, 7.694, 8.668], [-2.082, 7.59, 8.893], [-5.787, 7.717, 8.806], [-1.911, 11.576, 8.978], [-1.824, 3.806, 9.049], [-5.729, 11.689, 8.974], [0.016, 8.104, 9.884], [3.731, 7.668, 10.138], [0.085, 10.743, 10.237], [-3.812, 12.428, 10.247], [1.656, 6.059, 10.86], [-1.448, 6.031, 10.749], [-4.447, 6.121, 10.965], [0.209, 3.606, 10.622], [-5.618, 8.763, 10.956], [-3.362, 9.52, 11.202], [-1.926, 11.544, 11.743], [-1.036, 8.886, 12.134], [-3.008, 14.138, 12.3], [-0.466, 1.723, 12.437], [-2.808, 4.387, 12.575], [-4.934, 11.009, 12.692], [-3.748, 7.727, 12.944], [0.184, 4.753, 12.961], [2.467, 5.87, 13.245], [1.048, 9.699, 13.075], [-1.472, 6.616, 13.252], [-6.048, 8.627, 13.435], [-4.9, 5.374, 13.498], [-2.726, 10.044, 13.578], [0.779, 7.582, 14.222], [-0.637, 10.768, 14.693], [-3.198, 12.352, 14.601], [3.427, 7.598, 14.962], [0.673, 2.605, 14.889], [-1.956, 8.185, 15.162], [-3.179, 5.697, 15.225], [-5.539, 7.07, 15.332], [-1.736, 2.9, 15.097], [1.86, 4.794, 15.395], [-4.356, 9.676, 15.288], [-0.591, 5.558, 15.446], [-4.129, 7.525, 17.71], [-2.795, 3.798, 17.408], [-1.047, 1.405, 17.362], [-3.352, 14.506, 17.598], [-1.307, 12.546, 17.229], [0.147, 8.999, 16.763], [1.433, 6.598, 17.257], [-4.079, 11.883, 17.258], [-2.294, 9.816, 17.467], [-1.534, 6.644, 17.611], [-0.0, 4.004, 17.658], [-6.041, 9.46, 17.214], [-3.241, 5.522, 19.688], [-1.782, 3.065, 19.79], [3.227, 6.993, 20.134], [-2.722, 12.625, 19.56], [-0.742, 10.71, 19.732], [0.804, 8.292, 19.325], [2.035, 4.718, 19.394], [-4.279, 10.034, 19.535], [-2.142, 8.106, 19.803], [-0.373, 5.902, 19.931], [0.668, 1.752, 19.588], [-5.236, 7.418, 20.327]]}}], "notes_on_the_results": {"notes": ["in cells 1, 2 and 3 the two interfaces together are rich in the semiconductor's anions, as the search could choose among a face's endings and add atoms; a real contact with fewer to draw on could have another barrier", "the chemical potentials given are in the middle of the range that the two crystals allow; the search could add or remove atoms at those, as if from a reservoir, and the interface energy includes what that gained; had the two crystals been their only source, with pure elements left over, the same cells would give about −1.3 J/m², or less if those elements reacted in turn", "in all of its cells the two crystals have mixed, so the interface isn't abrupt: the barrier there is that of the mixed layer found, and not of the contact's own crystal and face, and the interface energy includes the heat of that reaction, as far as this thin cell and short search let it go"]}, "run_times": ["structure search with the learned potential PET-MAD, 6 runs (86 to 243 atoms): 518 to 1,175 s each on 16 vCPUs (AMD EPYC).", "r²SCAN relaxation in our DFT code (243 atoms): 431 s on 60 vCPUs (AMD EPYC).", "r²SCAN single point in our DFT code (243 atoms): 1,504 s on 60 vCPUs (AMD EPYC).", "r²SCAN relaxation in our DFT code, 2 runs (86 to 170 atoms): 126 to 620 s each on 16 vCPUs (AMD EPYC).", "r²SCAN single point in our DFT code (86 atoms): 92 s on 16 vCPUs (AMD EPYC).", "r²SCAN single point in our DFT code (170 atoms): 257 s on 60 vCPUs (AMD EPYC)."]}